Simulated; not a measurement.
{"formula": "ZnPuF5", "space_group": "C2/c", "property": "relaxed structure and formation energy", "method": {"name": "r²SCAN", "program": "dft", "known_error": "On compounds of Pa to Cm in our tests, with or without rVV10, it missed over 50 measured formation enthalpies by 0.07 to 0.08 eV per atom and 147 volumes by 2.2% on average."}, "notes": ["A learned potential took the relaxation's first steps, and DFT finished it. No distortion of lower symmetry was looked for, except any that an order of spins or orbitals brings, so the crystal may be unstable against one.", "The values with spin–orbit coupling rest on a further run, with no atom moved and the spins started along c. All the others leave it out. With Pa to Cm we haven't tested the coupling's effect on the formation energy against measurement, and it can differ much between functionals and between programs.", "The hull is built from a list of measured and predicted phases of these elements, in the same method. Most of those were relaxed by a learned potential and then loosely by DFT, which in a few left the potential's cell as it was.", "In our tests the cohesive energies of Th to Cm missed by up to 1 eV per atom.", "The density takes Pu's mass number as 244.", "A label such as F1 counts that element's sites, in the structure's order.", "The formation energy is relative to hcp Zn, distorted δ-Pu (not its usual form, antiferromagnetic in r²SCAN, unlike the real metal) and F₂ molecules.", "Our list of phases has no other structure of this formula, so none was compared.", "A partly filled 5f shell has several states in r²SCAN, and a calculation can end in one that is up to 0.1 eV per atom above the lowest, with another gap and another ranking of the magnetic orders.", "The moments on plutonium are the spins alone, without the orbital moment, which opposes the spin and is usually as large or larger. The real moments on plutonium, and their order, may be quite different, or they may vanish. With five 5f electrons plutonium's real moment is about 1 μB at most, and with six it is zero, so a larger spin here doesn't mean a larger real moment.", "Plutonium has no stable isotope, so this crystal is radioactive.", "With spin–orbit coupling a gap in r²SCAN is usually too narrow, so it needn't be nearer the real one than the gap without.", "r²SCAN can choose the wrong magnetic order, or give one to a crystal that really has none."], "caution": "Some of these results are doubtful; see the notes after them.", "structure": {"cell": {"a": 9.256, "b": 6.695, "c": 7.877, "beta": 115.45}, "sites": [["Zn", "4a", 0, 0, 0], ["Pu", "4e", 0, 0.4485, 0.25], ["F", "4e", 0, 0.09, 0.25], ["F", "8f", 0.0154, 0.3061, 0.9735], ["F", "8f", 0.2333, 0.0283, 0.6229]], "relaxed_in": "r²SCAN", "before_relaxation": {"source": "a calculated one from the Alexandria database", "space_group": "C2/c", "cell": {"a": 9.326, "b": 6.815, "c": 7.921, "beta": 115.21}, "sites": [["Zn", "4a", 0, 0, 0], ["Pu", "4e", 0, 0.4509, 0.25], ["F", "4e", 0, 0.0953, 0.25], ["F", "8f", 0.0114, 0.3075, 0.971], ["F", "8f", 0.2363, 0.0237, 0.6233]]}}, "values": {"formation_energy_eV_per_atom": -3.41, "energy_above_hull_meV_per_atom": 97, "cohesive_energy_eV_per_atom": 4.71, "band_gap_eV": 1.22, "gap_is_direct": true, "least_direct_gap_eV": 1.22, "density_g_per_cm3": 6.09, "volume_Å3_per_atom": 15.74, "magnetic_order": "antiferromagnetic", "kind_of_order_is_decided_in_this_method": false, "net_moment_μB_per_formula_unit": 0.0, "formation_energy_with_spin_orbit_eV_per_atom": -3.388, "band_gap_with_spin_orbit_eV": 1.02, "dimensions_of_bonding": 3, "is_polar": false, "nearest_neighbours_Å": {"Zn–F": 1.96, "Pu–F": 2.24}, "neighbours": {"Zn": "6 F (2 at 1.96, 2 at 2.06 and 2 at 2.07 Å) [ZnF₆ octahedron, angles 81 to 99°]", "Pu": "7 F at 2.24 to 2.44 Å [distorted PuF₇ pentagonal bipyramid]", "F1": "2 Zn at 2.06 Å (146° apart) and 1 Pu at 2.40 Å", "F2": "1 Zn at 2.07 Å and 2 Pu at 2.37 and 2.44 Å", "F3": "1 Zn at 1.96 Å and 1 Pu at 2.24 Å"}, "shortest_distances_of_other_pairs_Å": {"Zn–Pu": 3.59, "Zn–Zn": 3.94, "Pu–Pu": 4.0}, "lowest_mixture_of_other_formulas": [{"formula": "PuF3", "space_group": "P6_3cm", "share_of_atoms": 0.571, "formation_energy_eV_per_atom": -4.194, "structure_is_by_analogy": true}, {"formula": "ZnF2", "space_group": "P4_2/mnm", "share_of_atoms": 0.429, "formation_energy_eV_per_atom": -2.591, "structure_is_from": "the Materials Project"}], "energy_above_that_mixture_meV_per_atom": 97}, "notes_on_the_results": {"notes": ["The lowest orders that were compared lie within 1 meV per magnetic atom of each other, so in this method the crystal would order only below about 10 K, if at all, unless other pairs of spins couple more strongly.", "Through its 6 F, Zn shares edges with 2 Pu, and corners with 2 Zn (Zn–F–Zn 146°) and 4 Pu. Through its 7 F, Pu shares edges with 2 Zn and 2 Pu, and corners with 4 Zn.", "The magnetic order is undecided, since the lowest states are too close to rank with confidence.", "The gap depends on the order: in r²SCAN and on the same k-points, another state, with a net moment of 5.0 μB per formula unit, has a gap that is 0.10 eV narrower.", "The band gap is direct, at the zone-boundary point k = (0.5, 0.5, 0). The valence bands are as high at Γ, to within 0.01 eV. r²SCAN puts the filled 5f levels of plutonium too high and the empty ones too low, so the real gap may be much wider than r²SCAN's, as it was by 1.5 to 2 eV in our tests of three dioxides. Here k is in the reciprocal axes of the conventional cell."]}, "run_times": {"relaxation_and_ground_state": ["The learned potential PET-OMat, first guess at the structure, which DFT may not use (14 atoms): 9 s on 4 vCPUs (Intel Xeon).", "r²SCAN single point, 6 runs (14 atoms, spin-polarised): from 24 s to 32 s (both of those: 48 k-points, light settings) on 4 vCPUs, summing to 2.7 min.", "r²SCAN single point, 10 runs (spin-polarised): from 17 s (28 atoms, 24 k-points, light settings) to 67 s (14 atoms, 196 k-points) on 16 vCPUs (Intel Xeon), summing to 5.7 min.", "r²SCAN relaxation (14 atoms, 48 k-points, spin-polarised, 8 steps): 73 s on 16 vCPUs (Intel Xeon).", "r²SCAN single point with band energies, 2 runs (14 atoms, 196 k-points, spin-polarised): 72 s (bands at 36 k-points) and 88 s (bands at 101 k-points) on 16 vCPUs (Intel Xeon).", "r²SCAN single point with band energies (14 atoms, 32 k-points, bands at 12 k-points, spin-polarised): 39 s on 4 vCPUs (AMD EPYC).", "r²SCAN+SOC single point with band energies, 2 runs (14 atoms, 32 k-points): 2.5 min (bands at 12 k-points) and 9.3 min (with a search for the band edges over many further k-points) on 16 vCPUs (Intel Xeon).", "Together these used 5.9 vCPU-hours."]}}